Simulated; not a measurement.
{"formula": "CsNbB2O6", "space_group": "Pmn2_1", "property": "point defect", "of": {"defect": "Ti on Nb's site"}, "method": {"name": "r²SCAN supercell at one k-point, searched from several starting structures in PBEsol, relaxed in VASP, given its energies by single points in our DFT code, corrected for its size, and set against HSE06's band edges", "program": "VASP 6.6.1 for the supercells' structures, with our DFT code for their energies, our DFT code for the band edges and the permittivity, and pydefect 0.10.1 for the correction", "known_error": "Twenty-four acceptors' levels were 0.26 eV from measured ones on average, and mostly too deep; formation energies were 0.5 eV off for Schottky and Frenkel pairs, nearly all in halides, and a like calculation of neutral oxygen vacancies was 0.8 eV off. All those tests but the oxygen vacancies' had VASP's energies for the supercells, and not our DFT code's. The cells weren't relaxed again in our DFT code, which would usually change the energies only slightly. A capture's relaxation and emission peak are more sensitive to that."}, "notes": ["Charges from +3 to −1 were calculated, in a supercell of 80 atoms whose images lie 11.0 Å apart. There, at one mean-value k-point, away from Γ, VASP relaxed 18 defect structures with PBEsol, and then, with r²SCAN, the best at each charge that the defect held. A relaxation stops, often at its first step in the second functional, once it is predicted to gain under 4 meV more in the first or 8 meV in the second, and that gain is counted. One that runs out of steps may have up to 50 meV left. The size correction (after Kumagai and Oba) uses a static permittivity of 8.4 to 10.6 by axis.", "Where Ti has a partly filled d or f shell, its levels are less sure, since r²SCAN misplaces such a shell.", "The remaining notes are on the crystal's structure and ground state.", "In a wide-gap oxide of Ti, V, Nb, Ta, Mo or W, the gap in r²SCAN is typically 0 to 15% below the measured edge of absorption, by our tests."], "caution": "Some of these results are doubtful; see the notes after them.", "structure": {"cell": {"a": 7.579, "b": 3.996, "c": 9.766}, "sites": [["Cs", "2a", 0, 0.0305, 0], ["Nb", "2a", 0, 0.3859, 0.3897], ["B", "4b", 0.1632, 0.5111, 0.678], ["O", "2a", 0, 0.5346, 0.7439], ["O", "2a", 0, 0.937, 0.3889], ["O", "4b", 0.1765, 0.4408, 0.5429], ["O", "4b", 0.191, 0.4346, 0.2551]], "relaxed_in": "r²SCAN", "starting_structure": "a measured one from the Crystallography Open Database"}, "values": {"host_band_gap_eV": 4.82, "stable_charges": [2, 1, 0, -1], "transition_levels": [{"charges": "+2/+1", "above_valence_band_eV": 0.8, "below_conduction_band_eV": 4.02}, {"charges": "+1/0", "above_valence_band_eV": 1.45, "below_conduction_band_eV": 3.37}, {"charges": "0/-1", "above_valence_band_eV": 1.48, "below_conduction_band_eV": 3.33}], "formation_energy_with_fermi_level_at_valence_band_top_eV": {"+2": -0.48, "+1": 0.31, "0": 1.76, "-1": 3.24}, "formation_energy_with_fermi_level_in_mid_gap_eV": 0.84, "growth_for_these_energies": {"favours_the_defect": "most", "chemical_potentials_from_elements_at_0_K_eV": {"Ti": -7.78, "Nb": -7.72}, "in_equilibrium_with": ["O₂ gas at 1000 K and 1 bar", "solid CsB₃O₅ from the Materials Project", "solid TiO₂ from the Materials Project", "solid CsTiNbO₅ (structure by analogy)"]}, "unpaired_electrons": {"+2": 1, "+1": 0, "0": 1, "-1": 0}, "capture_of_a_carrier": {"charge_before": 0, "captures": "electron", "zero_phonon_line_eV": 3.33, "relaxation_energy_eV": 1.54, "mean_phonon_energy_meV": 66, "huang_rhys_factor": 23.4, "classical_barrier_to_nonradiative_capture_eV": 0.53, "emission_peak_if_radiative_eV": 1.8, "emission_width_at_300_K_eV": 0.81}}, "ground_state": {"method": "r²SCAN", "program": "our DFT code", "energy_above_hull_meV_per_atom": 0, "magnetic_order": "none"}, "notes_on_the_results": {"notes": ["Aligned by the mean electrostatic potential, HSE06's valence-band top lies 0.74 eV below r²SCAN's, and its conduction-band bottom 0.27 eV above r²SCAN's, whose gap is 3.81 eV with the supercell's settings. Unless it is said below, a deep level stays put while those edges move, so its depth changes by that edge's shift.", "The formation energies and levels are from single points in our DFT code with r²SCAN, at the same k-point, on the structures that VASP relaxed: the perfect cell's and the defect's at charges of +3, +2, +1, 0 and −1. The elements' energies are our DFT code's too, as the chemical potentials are. The structures, the spins, the orbitals that decide which states count and the relaxation that follows a capture are VASP's. So are r²SCAN's own gap and band edges above, and the energy by which the perfect crystal traps a carrier, which therefore compares only roughly with the energies here.", "At a charge of −1, it has 5 O at 1.77 to 2.00 Å, where Nb had 5 O at 1.79 to 2.02 Å. At a charge of 0, with one unpaired electron and 73% of the atoms' spin on one O, it has 6 O at 1.93 to 1.99 Å, where Nb had 5 O at 1.79 to 2.02 Å, and lies 0.3 Å off the site. At a charge of +1, it has 5 O at 1.85 to 1.97 Å, where Nb had 5 O at 1.79 to 2.02 Å (of which 1 O is now 2.30 Å away), and lies 0.4 Å off the site, and one O atom has moved 1.5 Å off its site, and two O have formed a bond of 1.47 Å. At a charge of +2, with one unpaired electron and 78% of the atoms' spin on two O, it has 4 O at 1.77 to 1.97 Å, where Nb had 5 O at 1.79 to 2.02 Å (of which 2 O are now 2.21 to 2.30 Å away), and lies 0.6 Å off the site, and one O atom has moved 1.6 Å off its site, and two O have formed a bond of 1.36 Å.", "At a charge of 0 the defect can capture an electron from the conduction-band bottom, which frees 3.33 eV. The atoms then move, by 3.3 amu^½ Å in mass-weighted distance, and give 1.54 eV to phonons, so the emission peaks at 1.80 eV. Of that relaxation, 0.38 eV is the correction for the cell's size, mostly for the ions' polarisation beyond it. The motion and its forces are only those within the cell. By the forces that set off that motion, the phonons' mean energy is 66 meV, and so the Huang–Rhys factor is 23. That makes the band 0.75 eV wide at half its height in the cold, and 0.81 eV at 300 K. The two states' parabolas cross 0.53 eV up, which is the classical barrier to capture without light. Any error in HSE06's gap passes into these energies. Stiff modes rule the phonons' mean energy, so the Huang–Rhys factor is a lower bound. This isn't the light of a transition within Ti's own d or f shells, which wasn't calculated. The electron is taken from its band's edge, though by this method it first traps itself in this crystal, by 0.27 eV, which would lower the zero-phonon line by as much. In our tests in GaN, this method's emission peaks were 0.15 to 0.9 eV too low.", "With the Fermi level at the valence-band top, the formation energy is 1.16 eV at a charge of +3. By these runs that charge is never stable, and in a larger cell the defect may not keep it.", "O₂ is taken as no richer than at 1000 K and 1 bar, and all else is at 0 K. With the Fermi level less than 0.24 eV above the valence-band top, or less than 1.57 eV below the conduction-band bottom, its energy is below zero, so it would form until it had pushed the Fermi level back.", "By this method, the last hole at a charge of +2 is bound hardly more deeply, if at all, than one that traps itself in the perfect crystal, which gains 0.85 eV with its self-interaction avoided. So it may belong or pass to the host, and that charge may not be stable. The charge 0 is stable by only 0.02 eV, which is within this method's error, so it may not be stable at all. This Ti has no valence electron left to give once the defect's charge is −1, so at +1 the further holes are on the host's atoms. Only the nearest neighbours are listed, so longer bonds may be left out. In such a compound of Nb, HSE06's gap may be too wide as well as too narrow, and the levels' depths err with it. The edges' error also passes into the formation energies of charged states, and of those with a shallow or localised carrier."]}, "run_times": {"this_property": ["Our DFT code, r²SCAN single point, 7 runs: from 16 s (20 atoms, 36 k-points) to 99 s (80 atoms, 1 k-point, spin-polarised, charged cell) on 4 vCPUs (Intel Xeon), summing to 5.2 min.", "Our DFT code, HSE06 single point with band energies (20 atoms, 20 k-points, bands at 4 k-points): 45 s on 16 vCPUs (AMD EPYC).", "Our DFT code, r²SCAN single point with band energies (20 atoms, 72 k-points, bands at 4 k-points): 23 s on 4 vCPUs (AMD EPYC).", "Our DFT code, r²SCAN DFPT Γ-point phonons, permittivity and Born charges with their ground state (20 atoms, 36 k-points, further k-points of its own for the field's response): 57 s on 16 vCPUs (AMD EPYC).", "pydefect, finite-size charge corrections, 21 runs: 2 to 5 s each on 4 vCPUs, summing to 53 s.", "Its runs, timed or not, include those on the perfect crystal, and any on an element, but not those behind its hull of competing phases."]}}